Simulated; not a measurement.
{"formula": "InAs", "space_group": "F-43m", "property": "a first look at the mean thermal expansion and, from orthorhombic up, each axis's", "method": {"name": "quasi-harmonic phonons in a learned potential, starting from the crystal as relaxed in r²SCAN+rVV10", "program": "the learned potential PET-OMAD", "settings": {"potential": "PET-OMAD"}, "run_in": "PET-OMAD", "by_quantity": ["bulk modulus: PET-OMAD, Reuss's bound at 300 K, on a structure that the potential relaxed and DFT didn't", "Grüneisen parameter, linear thermal expansion: PET-OMAD, quasi-harmonic to first order, on a structure that the potential relaxed and DFT didn't, at 300 K", "heat capacity: PET-OMAD, quasi-harmonic to first order, at constant pressure, on a structure that the potential relaxed and DFT didn't, at 300 K", "mean linear thermal expansion: PET-OMAD, quasi-harmonic to first order, on a structure that the potential relaxed and DFT didn't"], "in_general": "The potential, not DFT, relaxes the crystal, whose phonons are calculated with it pulled and pushed. Grüneisen's relation gives the expansion, at the volume of 0 K. A potential's phonons can change erratically with strain. Which axis expands most is often wrong. The potential gives the forces and stresses. Our own scripts relax the crystal and take its compliance and force constants by finite differences, phonopy interpolates those, and the scripts sum over the modes.", "caveats": ["This first-order formula was chosen here over the full quasi-harmonic one because it matched measured expansions better, and this crystal may have been among those compared."]}, "values": {"mean_linear_thermal_expansion_at_300_K_by_a_learned_potential_in_10⁻⁶/K": 4.8, "mean_linear_thermal_expansion_from_300_to_1000_K_by_a_learned_potential_in_10⁻⁶/K": 5.2, "mean_Grüneisen_parameter_at_300_K_by_a_learned_potential": 0.55, "thermal_pressure_coefficient_at_300_K_by_a_learned_potential_in_MPa/K": 0.76, "Reuss_bulk_modulus_at_300_K_by_a_learned_potential_in_GPa": "52.1 (and 53.4 at 0 K without vibrations)", "heat_capacity_at_constant_pressure_at_300_K_by_a_learned_potential_in_J/(K·mol_of_atoms)": 23.9, "thermal_expansion_along_a_at_300_K_by_a_learned_potential_in_10⁻⁶/K": 4.8, "thermal_expansion_along_b_at_300_K_by_a_learned_potential_in_10⁻⁶/K": 4.8, "thermal_expansion_along_c_at_300_K_by_a_learned_potential_in_10⁻⁶/K": 4.8}, "structure": {"cell": {"a": 6.083}, "sites": [["In", "4a", 0, 0, 0], ["As", "4c", 0.25, 0.25, 0.25]], "relaxed_in": "r²SCAN+rVV10", "starting_structure": "a measured one from the Crystallography Open Database"}, "notes_on_the_results": {"notes": ["Thermal expansion, quasi-harmonic to first order, in the learned potential PET-OMAD, which learned PBEsol. The potential itself relaxed the crystal, to 28.26 Å³ per atom, and every value here is for that structure, which DFT didn't relax. The phonons are on a dense mesh, with the crystal pulled and pushed a little. It leaves out electrons, spins, defects, melting and other changes of phase, and any anharmonicity beyond the modes' shift with strain.", "At 300 K the mean linear coefficient is 4.8 × 10⁻⁶/K. The mean coefficient is 1.7 at 100 K, 4.2 at 200 K, 5.1 at 400 K, 5.2 at 500 K, 5.3 at 700 K, 5.4 at 1000 K and 5.4 at 1300 K, and averages 5.2 from 300 to 1000 K. The modes and the stiffness are kept as at 0 K, so a real crystal's coefficient usually rises further when hot.", "At 300 K the coefficient is the mean Grüneisen parameter, 0.55, times the heat capacity, 1.39 J/(K cm³), over three times the bulk modulus, 52.7 GPa by Reuss's bound, all at the volume that zero-point motion gives at 0 K. The first two multiply to the thermal pressure coefficient, by which the pressure rises at fixed volume: 0.76 MPa/K.", "The lowest third of the modes, at 53 cm⁻¹ on average and with 69% of their kinetic energy on In, have a Grüneisen parameter of −1.04, and add −3.2 × 10⁻⁶/K to the mean coefficient. For the middle third (160 cm⁻¹, 51% on In) those are 1.25 and 3.7, and for the highest (213 cm⁻¹, 70% on As) 1.54 and 4.4.", "Modes with a negative Grüneisen parameter, which stiffen as the crystal swells, take 3.3 × 10⁻⁶/K from the mean coefficient, which is 41% of what the rest adds. They lie at 52 cm⁻¹ on average, with 69% of their kinetic energy on In.", "Zero-point motion changes the static crystal's volume by +0.32%, and warming to 300 K by a further +0.22%. That takes the bulk modulus from the static crystal's 53.4 GPa to 52.1. The heat capacity at 300 K is 23.8 J/(K·mol of atoms) at constant volume, and 23.9 at constant pressure."]}, "run_times": {"this_calculation": ["The learned potential PET-OMAD, relaxation (2 atoms): 9 s on 4 vCPUs (Intel Xeon).", "The learned potential PET-OMAD, relaxation, and quasi-harmonic phonons in supercells (2-atom unit cell): 24 s on 4 vCPUs (AMD EPYC).", "Together these used 2.2 vCPU-minutes."]}}